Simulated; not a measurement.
{"formula": "K3LaP2S8", "space_group": "P2_1/c", "property": "effective masses", "method": {"name": "r²SCAN+rVV10 without spin–orbit coupling or phonons, as the bare bands' conductivity masses, averaged over each edge's carriers at 300 K", "program": "The DFT code and BoltzTraP2 26.3.1", "known_error": "In our tests against HSE06 with spin–orbit coupling, r²SCAN's mean masses were 8% off for the electrons of 12 semiconductors and 13% off for the holes of nine, which were mostly too light."}, "notes": ["A carrier's mass is the harmonic mean over directions.", "The distance to the next band is the least at one k-point, among the states within 0.1 eV of the edge.", "Values are capped at 50 mₑ. A heavier mass is only rough, and the interpolation's noise can make it far too light.", "Coordinates of k are in the reciprocal axes of the conventional cell.", "The remaining notes are on the crystal's structure and ground state.", "The gap in r²SCAN+rVV10 is typically 20 to 30% too narrow, by our tests."], "values": {"electron_mass_mₑ": 1.5, "electron_masses_by_direction_mₑ": {"at 12° from [10−1]": 0.68, "at 10° from [101]": 1.6, "along b": "over 50"}, "electron_density_of_states_mass_mₑ": 2.9, "effective_density_of_conduction_states_at_300_K_per_cm3": 1.2e+20, "conduction_bottom_at": "zone-boundary point k = (0.5, 0, −0.5)", "distance_to_the_next_conduction_band_eV": 0.0, "hole_mass_mₑ": 1.3, "hole_masses_by_direction_mₑ": {"at 2° from [10−1]": 0.53, "along [101]": 2.9, "along b": 22}, "hole_density_of_states_mass_mₑ": 3.0, "effective_density_of_valence_states_at_300_K_per_cm3": 1.3e+20, "valence_top_at": "zone-boundary point k = (0.5, 0, −0.5)", "distance_to_the_next_valence_band_eV": 0.0}, "structure": {"cell": {"a": 9.12, "b": 16.948, "c": 9.411, "beta": 90.95}, "sites": [["K", "4e", 0.1183, 0.211, 0.3716], ["K", "4e", 0.2288, 0.0262, 0.9833], ["K", "4e", 0.3819, 0.7033, 0.6252], ["La", "4e", 0.2739, 0.5143, 0.0309], ["P", "4e", 0.0225, 0.6008, 0.7739], ["P", "4e", 0.4893, 0.105, 0.2502], ["S", "4e", 0.0376, 0.0197, 0.313], ["S", "4e", 0.0645, 0.6282, 0.5712], ["S", "4e", 0.1615, 0.6601, 0.9089], ["S", "4e", 0.189, 0.1309, 0.6808], ["S", "4e", 0.2931, 0.6223, 0.283], ["S", "4e", 0.3655, 0.1749, 0.126], ["S", "4e", 0.4523, 0.5153, 0.7431], ["S", "4e", 0.4578, 0.1288, 0.4625]], "relaxed_in": "r²SCAN+rVV10", "starting_structure": "a measured one from the Crystallography Open Database"}, "ground_state": {"method": "r²SCAN+rVV10", "program": "dft", "energy_above_hull_meV_per_atom": 0, "magnetic_order": "none"}, "notes_on_the_results": {"notes": ["Electrons, whose edge lies at the zone-boundary point k = (0.5, 0, −0.5): 0.68 mₑ at 12° from [10−1], 1.65 at 10° from [101] and 260 along b, with a harmonic mean of 1.45. Their density-of-states mass, with all bands and valleys, is 2.85 mₑ. Two bands meet at the edge, to within 5 meV."]}, "run_times": {"this_property": ["r²SCAN+rVV10 single point with band energies, 6 runs (56 atoms, 8 k-points): from 13 s (bands at 1 k-point) to 5.8 min (bands at 320 k-points) on 16 vCPUs (Intel Xeon), summing to 18 min.", "BoltzTraP2, band interpolation and Boltzmann transport (56 atoms, 17 bands, 379 irreducible k-points): 3 s on 4 vCPUs (AMD EPYC).", "Together these used 4.7 vCPU-hours."]}}